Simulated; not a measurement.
{"formula": "SrZnAsI", "space_group": "R-3m", "property": "refractive index and optical absorption", "method": {"name": "r²SCAN+rVV10 by independent particles, moved to HSE06's gap, without excitons, local fields, phonons or spin–orbit coupling", "program": "dft", "known_error": "In our tests on 54 crystals with direct gaps over 1.2 eV, it missed the refractive index measured below the gap by 3% on average, while Abbe numbers were about a quarter too high, and absorption near the edge was often only half the measured."}, "notes": ["Local fields would lower the index and the absorption most for light polarised perpendicular to its layers. In our tests on four layered semiconductors, that index less the one within the layers was 0.2 to 0.6 too high, so a large birefringence may be half the real one, and a small one many times too small or of the wrong sign. If p, d or f levels of I form a band edge, spin–orbit coupling mixes them, which can brighten a weak or forbidden transition, though not one that parity forbids, and can shrink the spread between polarisations.", "The onsets share the error of HSE06's gap. In our tests on 150 semiconductors to which it gave 1 to 4 eV, HSE06 missed the measured gap by 0.3 eV on average, and was up to about 1 eV too narrow in ionic ones.", "The remaining notes are on the crystal's structure and ground state.", "With spin–orbit coupling a gap in r²SCAN+rVV10 is usually too narrow, so it needn't be nearer the real one than the gap without."], "caution": "Some of these results are doubtful; see the notes after them.", "structure": {"cell": {"a": 4.312, "c": 43.943}, "sites": [["Sr", "6c", 0, 0, 0.0811], ["Zn", "6c", 0, 0, 0.3122], ["As", "6c", 0, 0, 0.3705], ["I", "6c", 0, 0, 0.2061]], "relaxed_in": "r²SCAN+rVV10", "starting_structure": "a calculated one from the Alexandria database"}, "values": {"refractive_index_at_long_wavelengths": 2.6, "electronic_permittivity": 6.78, "refractive_index_at_589_nm": 2.97, "refractive_index_at_589_nm_by_polarisation": {"across c": 3.11, "along c": 2.7}, "birefringence_at_long_wavelengths": 0.162, "birefringence_at_589_nm": 0.407, "abbe_number": null, "onset_of_direct_absorption_at_1_per_μm_eV": 1.97, "onset_above_band_gap_eV": 0.75, "onset_of_direct_absorption_at_10_per_μm_eV": 2.62, "direct_absorption_at_589_nm_per_μm": 4.7, "efficiency_of_an_ideal_solar_cell_0.5_μm_thick_by_direct_absorption_percent": 15.6}, "ground_state": {"method": "r²SCAN+rVV10", "program": "dft", "energy_above_hull_meV_per_atom": 45, "magnetic_order": "none"}, "notes_on_the_results": {"notes": ["Every transition is moved up by 0.45 eV, which makes the least direct gap 1.23 eV, as in HSE06. That is also its band gap, to within 0.02 eV.", "The transition across r²SCAN+rVV10's least direct gap, at Γ, is forbidden or nearly so: its Kane energy 2|p|²/m is under 0.01 eV. The first transition at that point whose mean Kane energy is 1 eV or more lies 0.79 eV higher.", "Direct absorption that is under 1 per μm, but can still matter in a thick piece, begins at the least direct gap of 1.23 eV.", "Some polarisation reaches 1 per μm at 1.96 eV, and at 2.62 eV all of them do, a spread of 0.65 eV. By axis, it is first reached at 1.96 eV across c and 2.62 eV along c.", "Up to 8 eV, the mean ε₂, smoothed by 0.1 eV, has peaks of 12 at 4.1 eV and 7.4 at 6.6 eV.", "Light of 589 nm lies above the direct gap, so the index there is the real part of a complex one, which we haven't tested and which can change fast with the wavelength. The mean index rises by 0.0456 from 656 to 486 nm, for an Abbe number of 43.3, which doesn't count, since the crystal absorbs at or near those wavelengths.", "Sunlight (AM1.5G) offers 38.9 mA/cm² above the band gap of 1.22 eV, of which a film 500 nm thick on a mirror, with no reflection at its front, absorbs 18.7. With only the radiative loss of a perfect absorber with that gap, a film's efficiency would be 15.6%.", "Spin–orbit coupling, which is left out, narrows the least direct gap by 0.12 eV, and may move the onsets by as much.", "The remaining notes are on the crystal's structure and ground state.", "At its size, the gap in r²SCAN+rVV10 is typically 20 to 40% too narrow, by our tests, and can be under half the real one."]}, "run_times": {"this_property": ["HSE06 single point with band energies (8 atoms, 100 k-points, bands at 1 k-point): 38 s on 16 vCPUs (Intel Xeon).", "r²SCAN+rVV10 single point with independent-particle optics (8 atoms, 128 k-points, 106 bands, k·p interpolation between the k-points): 62 s on 4 vCPUs (Intel Xeon).", "r²SCAN+rVV10 single point with independent-particle optics (8 atoms, 128 k-points, 1 k-point for the optics, 24 empty bands): 36 s on 4 vCPUs (Intel Xeon).", "Together these used 17 vCPU-minutes."]}}